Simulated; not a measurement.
{"formula": "Ag3NSeO3", "space_group": "R3c", "property": "point defect", "of": {"defect": "Cl on O's site"}, "method": {"name": "HSE06 supercell at one k-point, with the atoms held where r²SCAN left them after a search in PBEsol, and corrected for its size", "program": "VASP 6.6.1, with our DFT code for the band gap and the permittivities, and pydefect 0.10.1 for the correction", "known_error": "Twenty donors' levels were 0.13 eV from measured ones on average, but the eight deeper than 0.1 eV were 0.3 off and the worst 1.2."}, "notes": ["Charges from +1 to −1 were calculated, in a supercell of 64 atoms whose images lie 10.5 Å apart. There, at one mean-value k-point, away from Γ, VASP relaxed ten defect structures with PBEsol, and then, with r²SCAN, the best at each charge that the defect held. A relaxation stops, often at its first step in the second functional, once it is predicted to gain under 4 meV more in the first or 8 meV in the second, and that gain is counted. One that runs out of steps may have up to 50 meV left. The size correction (after Kumagai and Oba) uses a static permittivity of 8.1 to 10.6 by axis.", "Only the nearest neighbours are listed, so longer bonds may be left out.", "The remaining notes are on the crystal's structure and ground state.", "r²SCAN puts Cu's and Ag's filled d levels too high, so such a compound's gap is typically 0.8 to 1.5 eV too narrow, and can close."], "caution": "Some of these results are doubtful; see the notes after them.", "values": {"host_band_gap_eV": 1.85, "stable_charges": [0, -1], "further_charges_may_be_stable": true, "transition_levels": [{"charges": "0/-1", "above_valence_band_eV": null, "below_conduction_band_eV": null}]}, "structure": {"cell": {"a": 8.462, "c": 11.555}, "sites": [["Ag", "18b", 0.0609, 0.2614, 0], ["N", "6a", 0, 0, 0.068], ["Se", "6a", 0, 0, 0.2174], ["O", "18b", 0.0733, 0.2086, 0.2726]], "relaxed_in": "r²SCAN", "starting_structure": "a measured one from the Crystallography Open Database"}, "ground_state": {"method": "r²SCAN", "program": "our DFT code", "energy_above_hull_meV_per_atom": 327, "magnetic_order": "none"}, "notes_on_the_results": {"notes": ["VASP then ran HSE06 on two of the defect's structures and on the perfect cell, with the atoms held. Those are the states that were stable in r²SCAN or might become so, and the hybrid hasn't tested any other charge. The valence-band top is the perfect cell's highest level, moved by r²SCAN's step from its k-point to the true top, and the gap of 1.9 eV is HSE06's by our DFT code.", "A carrier that is widely spread in r²SCAN isn't shown to be localised in the hybrid. In so small a cell its exchange with itself and the size correction then make its level too deep, so that isn't settled. In our tests such acceptors came out 0.15 to 0.35 eV deeper than measured.", "As the Fermi level rises through the gap, the defect's charge goes from 0 to −1. (0/−1) isn't settled, and came out 0.91 eV above the valence-band top and 0.94 eV below the conduction-band bottom. No positive state was found to be stable in the gap.", "Counting from the valence-band top, the study from r²SCAN's energies, in the same gap, has (0/−1) at 0.55 eV.", "At a charge of 0, with one unpaired electron and 66% of the atoms' spin on two N, one O, one Cl, two Ag and one Se, it has 4 Ag at 2.35 to 2.85 Å and 1 Se at 2.82 Å, where O had 1 Se at 1.68 Å and 2 Ag at 2.18 to 2.78 Å, and lies 1.3 Å off the site. At a charge of −1, it has 4 Ag at 2.35 to 2.82 Å and 1 Se at 2.86 Å, where O had 1 Se at 1.68 Å and 2 Ag at 2.18 to 2.78 Å, and lies 1.4 Å off the site.", "At a charge of 0, HSE06 leaves a force of 1.1 eV/Å, net of any in the perfect cell, on an atom, so that state might gain up to some tenths of an eV by relaxing.", "At a charge of −1 at least one starting structure didn't settle, or rearranged the whole cell, and is left out.", "The study in r²SCAN has this doubt. By a count of its electrons it could be a donor, but no run at a positive charge gave a state that is counted. r²SCAN's valence band lies above HSE06's, and may cover a donor level. So any level near that band may be wrong, and a positive charge may be stable."]}, "run_times": {"this_property": ["Our DFT code, r²SCAN single point (16 atoms, 50 k-points): 12 s on 4 vCPUs (AMD EPYC).", "Our DFT code, HSE06 single point (16 atoms, 80 k-points): 56 s on 16 vCPUs (AMD EPYC).", "Our DFT code, r²SCAN single point with band energies (16 atoms, 108 k-points, bands at 4 k-points): 10 s on 4 vCPUs (AMD EPYC).", "Our DFT code, r²SCAN DFPT Γ-point phonons, permittivity and Born charges with their ground state (16 atoms, 108 k-points, further k-points of its own for the field's response): 1.9 min on 16 vCPUs (AMD EPYC).", "pydefect, finite-size charge corrections, 10 runs: 2 to 3 s each on 4 vCPUs, summing to 26 s.", "Its runs, timed or not, include those on the perfect crystal, and the semilocal search for the defect's structures."]}}